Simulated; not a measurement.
{"formula": "In4GeSe4", "space_group": "Pa-3", "property": "relaxed structure and formation energy", "method": {"name": "r²SCAN+rVV10", "program": "dft"}, "notes": ["A learned potential took the relaxation's first steps, and DFT finished it. No distortion of lower symmetry was looked for, except any that an order of spins or orbitals brings, so the crystal may be unstable against one.", "The hull is built from a list of measured and predicted phases of these elements, in the same method. Most of those were relaxed by a learned potential and then loosely by DFT, which in a few left the potential's cell as it was.", "A label such as In1 counts that element's sites, in the structure's order.", "The formation energy is relative to fcc In, diamond Ge and trigonal Se.", "Our list of phases has no other structure of this formula, so none was compared.", "The relaxed crystal is itself among the listed phases, one from the Materials Project.", "The gap in r²SCAN+rVV10 is typically 20 to 30% too narrow, by our tests."], "structure": {"cell": {"a": 12.564}, "sites": [["In", "8c", 0.2207, 0.2207, 0.2207], ["In", "24d", 0.0403, 0.5604, 0.7216], ["Ge", "8c", 0.0997, 0.0997, 0.0997], ["Se", "8c", 0.4252, 0.4252, 0.4252], ["Se", "24d", 0.073, 0.7389, 0.1692]], "relaxed_in": "r²SCAN+rVV10", "before_relaxation": {"source": "a calculated one from the Materials Project", "space_group": "Pa-3", "cell": {"a": 12.847}, "sites": [["In", "8c", 0.2214, 0.2214, 0.2214], ["In", "24d", 0.0401, 0.5595, 0.7223], ["Ge", "8c", 0.1008, 0.1008, 0.1008], ["Se", "8c", 0.425, 0.425, 0.425], ["Se", "24d", 0.0751, 0.7429, 0.1679]]}}, "values": {"formation_energy_eV_per_atom": -0.575, "energy_above_hull_meV_per_atom": 6, "cohesive_energy_eV_per_atom": 3.4, "band_gap_eV": 1.16, "gap_is_direct": true, "least_direct_gap_eV": 1.16, "density_g_per_cm3": 5.68, "volume_Å3_per_atom": 27.55, "magnetic_order": "none", "dimensions_of_bonding": 3, "is_polar": false, "nearest_neighbours_Å": {"In–Se": 2.6, "In–Ge": 2.63}, "neighbours": {"In1": "1 Ge at 2.63 Å and 3 Se at 2.68 Å [InGeSe₃ tetrahedron, angles 100 to 118°]", "In2": "3 Se (1 at 2.60, 1 at 2.64 and 1 at 2.68 Å) and 1 Ge at 2.64 Å [InSe₃Ge, with angles of 89 to 125°]", "Ge": "4 In (1 at 2.63 and 3 at 2.64 Å) [tetrahedron, angles 106 to 113°]", "Se1": "3 In at 2.60 Å", "Se2": "3 In (1 at 2.64 and 2 at 2.68 Å)"}, "shortest_distances_of_other_pairs_Å": {"In–In": 3.87}, "lowest_mixture_of_other_formulas": [{"formula": "InSe", "space_group": "R3m", "share_of_atoms": 0.889, "formation_energy_eV_per_atom": -0.654, "structure_is_from": "the Materials Project"}, {"formula": "Ge", "share_of_atoms": 0.111}], "energy_above_that_mixture_meV_per_atom": 6}, "notes_on_the_results": {"notes": ["Through its 3 Se, each In shares corners with 6 In (In–Se–In 93 to 108°). That count leaves out Ge.", "No moments survive from a start with parallel spins.", "The band gap is direct, at Γ."], "on_the_method": {"known_error": "On compounds with a large volume per atom in our tests, it missed measured formation enthalpies by 0.06 eV per atom and volumes by 1.7% on average. Its competing phases and elements may have used any of our builds. Put on one zero, their energies agreed within 0.13 meV per atom in nine of ten, but about one magnetic run in fifty ended in another state."}}, "run_times": {"relaxation_and_ground_state": ["The learned potential PET-MAD, first guess at the structure, which DFT may not use (72 atoms): 14 s on 4 vCPUs (Intel Xeon).", "r²SCAN+rVV10 single point (72 atoms, 2×2×2 k-mesh, spin-polarised): 36 s on 16 vCPUs (AMD EPYC).", "r²SCAN+rVV10 single point (72 atoms, 3×3×3 k-mesh): 3 s on one H100 GPU.", "r²SCAN+rVV10 relaxation (72 atoms, 2×2×2 k-mesh, 5 steps): 39 s on 16 vCPUs (AMD EPYC).", "r²SCAN+rVV10 single point with band energies (72 atoms, 2×2×2 k-mesh, bands at 6 k-points): 4 s on one H100 GPU.", "r²SCAN+rVV10 single point with band energies (72 atoms, 2×2×2 k-mesh, bands at 2 k-points): 78 s on 4 vCPUs (Intel Xeon 6975P-C).", "Together these used 26 vCPU-minutes and 7 s of an H100."]}}